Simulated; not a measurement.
{"formula": "Na3BN2", "space_group": "P2_1/c", "property": "infrared spectrum", "method": {"name": "r²SCAN, from the harmonic vibrations at Γ and the Born charges", "program": "our DFT code", "known_error": "In our tests of r²SCAN on 200 measured infrared and Raman lines of 41 crystals, half of the frequencies were within 1.6% and nine in ten within 7%, soft ones worst, but no intensity was compared with a measurement."}, "notes": ["By symmetry, the optical modes are 18Ag + 18Bg, seen in Raman spectra alone; and 17Au + 16Bu, seen in infrared spectra alone.", "Only a few kinds of bond are examined in naming a mode's motion, so it may also stretch others.", "The lines are at their harmonic, transverse frequencies. Stability away from Γ wasn't calculated. Intensities are areas, averaged over directions and for a mole of the formula as it's written. A relative one has the largest as 100, and is null where symmetry forbids the line. Brackets give the direction of the field that is absorbed. Only the main shares of the kinetic energy are given.", "The remaining notes are on the crystal's structure and ground state.", "The gap in r²SCAN is typically 20 to 30% too narrow, by our tests."], "structure": {"cell": {"a": 5.679, "b": 7.887, "c": 7.819, "beta": 111.3}, "sites": [["Na", "4e", 0.24, 0.0206, 0.378], ["Na", "4e", 0.2513, 0.032, 0.9917], ["Na", "4e", 0.258, 0.7084, 0.1865], ["B", "4e", 0.2141, 0.178, 0.6764], ["N", "4e", 0.0097, 0.2204, 0.1296], ["N", "4e", 0.4173, 0.075, 0.7236]], "relaxed_in": "r²SCAN", "starting_structure": "a measured one from the Crystallography Open Database"}, "values": {"infrared_active_lines": 33, "strongest_line_cm-1": 1668, "its_intensity_km_per_mol": 1070, "total_intensity_km_per_mol": 2753, "highest_polar_longitudinal_frequency_cm-1": 1730, "lines": [{"frequency_cm-1": 105, "symmetry": "Au (∥ b)", "relative_intensity": 0, "raman_active": false, "kinetic_energy": "Na 88%"}, {"frequency_cm-1": 115, "symmetry": "Bg", "relative_intensity": null, "raman_active": true, "kinetic_energy": "Na 89%"}, {"frequency_cm-1": 116, "symmetry": "Au (∥ b)", "relative_intensity": 0, "raman_active": false, "kinetic_energy": "Na 69%, N 28%"}, {"frequency_cm-1": 119, "symmetry": "Ag", "relative_intensity": null, "raman_active": true, "kinetic_energy": "Na 81%, N 16%"}, {"frequency_cm-1": 127, "symmetry": "Bg", "relative_intensity": null, "raman_active": true, "kinetic_energy": "Na 68%, N 23%"}, {"frequency_cm-1": 134, "symmetry": "Au (∥ b)", "relative_intensity": 0, "raman_active": false, "kinetic_energy": "Na 99%"}, {"frequency_cm-1": 134, "symmetry": "Bu (⊥ b)", "relative_intensity": 0, "raman_active": false, "kinetic_energy": "Na 74%, N 25%"}, {"frequency_cm-1": 138, "symmetry": "Bu (⊥ b)", "relative_intensity": 1, "raman_active": false, "kinetic_energy": "Na 91%"}, {"frequency_cm-1": 144, "symmetry": "Ag", "relative_intensity": null, "raman_active": true, "kinetic_energy": "Na 93%"}, {"frequency_cm-1": 144, "symmetry": "Au (∥ b)", "relative_intensity": 0, "raman_active": false, "kinetic_energy": "Na 95%"}, {"frequency_cm-1": 146, "symmetry": "Bg", "relative_intensity": null, "raman_active": true, "kinetic_energy": "Na 98%"}, {"frequency_cm-1": 150, "symmetry": "Ag", "relative_intensity": null, "raman_active": true, "kinetic_energy": "Na 83%"}, {"frequency_cm-1": 160, "symmetry": "Ag", "relative_intensity": null, "raman_active": true, "kinetic_energy": "Na 49%, N 36%, B 15%"}, {"frequency_cm-1": 164, "symmetry": "Bu (⊥ b)", "relative_intensity": 3, "raman_active": false, "kinetic_energy": "Na 75%, N 21%"}, {"frequency_cm-1": 166, "symmetry": "Bg", "relative_intensity": null, "raman_active": true, "kinetic_energy": "Na 72%, N 25%"}, {"frequency_cm-1": 171, "symmetry": "Ag", "relative_intensity": null, "raman_active": true, "kinetic_energy": "Na 91%"}, {"frequency_cm-1": 175, "symmetry": "Ag", "relative_intensity": null, "raman_active": true, "kinetic_energy": "Na 80%"}, {"frequency_cm-1": 176, "symmetry": "Bg", "relative_intensity": null, "raman_active": true, "kinetic_energy": "Na 94%"}, {"frequency_cm-1": 182, "symmetry": "Bu (⊥ b)", "relative_intensity": 2, "raman_active": false, "kinetic_energy": "Na 85%"}, {"frequency_cm-1": 185, "symmetry": "Ag", "relative_intensity": null, "raman_active": true, "kinetic_energy": "Na 57%, N 37%"}, {"frequency_cm-1": 195, "symmetry": "Au (∥ b)", "relative_intensity": 0, "raman_active": false, "kinetic_energy": "Na 74%, N 19%"}, {"frequency_cm-1": 196, "symmetry": "Bu (⊥ b)", "relative_intensity": 2, "raman_active": false, "kinetic_energy": "Na 88%"}, {"frequency_cm-1": 200, "symmetry": "Bu (⊥ b)", "relative_intensity": 1, "raman_active": false, "kinetic_energy": "Na 88%"}, {"frequency_cm-1": 201, "symmetry": "Ag", "relative_intensity": null, "raman_active": true, "kinetic_energy": "Na 83%"}, {"frequency_cm-1": 218, "symmetry": "Bg", "relative_intensity": null, "raman_active": true, "kinetic_energy": "Na 91%"}, {"frequency_cm-1": 223, "symmetry": "Ag", "relative_intensity": null, "raman_active": true, "kinetic_energy": "Na 65%, N 25%"}, {"frequency_cm-1": 224, "symmetry": "Bg", "relative_intensity": null, "raman_active": true, "kinetic_energy": "Na 64%, N 28%"}, {"frequency_cm-1": 224, "symmetry": "Au (∥ b)", "relative_intensity": 13, "raman_active": false, "kinetic_energy": "Na 56%, N 34%"}, {"frequency_cm-1": 228, "symmetry": "Bu (⊥ b)", "relative_intensity": 9, "raman_active": false, "kinetic_energy": "Na 47%, N 41%"}, {"frequency_cm-1": 228, "symmetry": "Bg", "relative_intensity": null, "raman_active": true, "kinetic_energy": "Na 67%, N 26%"}, {"frequency_cm-1": 229, "symmetry": "Au (∥ b)", "relative_intensity": 1, "raman_active": false, "kinetic_energy": "Na 59%, N 39%"}, {"frequency_cm-1": 235, "symmetry": "Au (∥ b)", "relative_intensity": 3, "raman_active": false, "kinetic_energy": "Na 80%, N 19%"}, {"frequency_cm-1": 238, "symmetry": "Bu (⊥ b)", "relative_intensity": 9, "raman_active": false, "kinetic_energy": "N 54%, Na 41%"}, {"frequency_cm-1": 242, "symmetry": "Bg", "relative_intensity": null, "raman_active": true, "kinetic_energy": "Na 68%, N 24%"}, {"frequency_cm-1": 243, "symmetry": "Au (∥ b)", "relative_intensity": 0, "raman_active": false, "kinetic_energy": "N 50%, Na 43%"}, {"frequency_cm-1": 249, "symmetry": "Ag", "relative_intensity": null, "raman_active": true, "kinetic_energy": "N 66%, Na 25%"}, {"frequency_cm-1": 253, "symmetry": "Au (∥ b)", "relative_intensity": 0, "raman_active": false, "kinetic_energy": "Na 47%, N 41%"}, {"frequency_cm-1": 258, "symmetry": "Bg", "relative_intensity": null, "raman_active": true, "kinetic_energy": "Na 87%"}, {"frequency_cm-1": 259, "symmetry": "Au (∥ b)", "relative_intensity": 7, "raman_active": false, "kinetic_energy": "Na 63%, N 31%"}, {"frequency_cm-1": 261, "symmetry": "Bu (⊥ b)", "relative_intensity": 22, "raman_active": false, "kinetic_energy": "N 49%, Na 42%"}, {"frequency_cm-1": 266, "symmetry": "Ag", "relative_intensity": null, "raman_active": true, "kinetic_energy": "N 65%, Na 30%"}, {"frequency_cm-1": 272, "symmetry": "Bu (⊥ b)", "relative_intensity": 8, "raman_active": false, "kinetic_energy": "Na 79%, N 15%"}, {"frequency_cm-1": 282, "symmetry": "Ag", "relative_intensity": null, "raman_active": true, "kinetic_energy": "Na 52%, N 44%"}, {"frequency_cm-1": 284, "symmetry": "Bg", "relative_intensity": null, "raman_active": true, "kinetic_energy": "N 63%, Na 34%", "motion": "turns BN₂ groups"}, {"frequency_cm-1": 285, "symmetry": "Bu (⊥ b)", "relative_intensity": 9, "raman_active": false, "kinetic_energy": "N 51%, Na 39%"}, {"frequency_cm-1": 287, "symmetry": "Ag", "relative_intensity": null, "raman_active": true, "kinetic_energy": "Na 68%, N 26%"}, {"frequency_cm-1": 293, "symmetry": "Bg", "relative_intensity": null, "raman_active": true, "kinetic_energy": "N 62%, Na 22%, B 16%", "motion": "shifts BN₂ groups"}, {"frequency_cm-1": 316, "symmetry": "Bg", "relative_intensity": null, "raman_active": true, "kinetic_energy": "N 56%, Na 34%"}, {"frequency_cm-1": 321, "symmetry": "Au (∥ b)", "relative_intensity": 6, "raman_active": false, "kinetic_energy": "N 56%, Na 33%"}, {"frequency_cm-1": 328, "symmetry": "Au (∥ b)", "relative_intensity": 2, "raman_active": false, "kinetic_energy": "N 66%, Na 27%"}, {"frequency_cm-1": 329, "symmetry": "Ag", "relative_intensity": null, "raman_active": true, "kinetic_energy": "N 52%, Na 41%"}, {"frequency_cm-1": 333, "symmetry": "Bg", "relative_intensity": null, "raman_active": true, "kinetic_energy": "N 76%"}, {"frequency_cm-1": 369, "symmetry": "Bu (⊥ b)", "relative_intensity": 0, "raman_active": false, "kinetic_energy": "N 74%, Na 22%", "motion": "turns BN₂ groups"}, {"frequency_cm-1": 613, "symmetry": "Bu (⊥ b)", "relative_intensity": 1, "raman_active": false, "kinetic_energy": "B 73%, N 27%", "motion": "bends BN₂ groups"}, {"frequency_cm-1": 616, "symmetry": "Bg", "relative_intensity": null, "raman_active": true, "kinetic_energy": "B 71%, N 29%", "motion": "bends BN₂ groups"}, {"frequency_cm-1": 617, "symmetry": "Au (∥ b)", "relative_intensity": 0, "raman_active": false, "kinetic_energy": "B 73%, N 27%", "motion": "bends BN₂ groups"}, {"frequency_cm-1": 619, "symmetry": "Ag", "relative_intensity": null, "raman_active": true, "kinetic_energy": "B 73%, N 27%", "motion": "bends BN₂ groups"}, {"frequency_cm-1": 625, "symmetry": "Bu (⊥ b)", "relative_intensity": 0, "raman_active": false, "kinetic_energy": "B 78%, N 21%", "motion": "bends BN₂ groups"}, {"frequency_cm-1": 626, "symmetry": "Ag", "relative_intensity": null, "raman_active": true, "kinetic_energy": "B 77%, N 22%", "motion": "bends BN₂ groups"}, {"frequency_cm-1": 629, "symmetry": "Au (∥ b)", "relative_intensity": 0, "raman_active": false, "kinetic_energy": "B 76%, N 23%", "motion": "bends BN₂ groups"}, {"frequency_cm-1": 630, "symmetry": "Bg", "relative_intensity": null, "raman_active": true, "kinetic_energy": "B 75%, N 23%", "motion": "bends BN₂ groups"}, {"frequency_cm-1": 1036, "symmetry": "Au (∥ b)", "relative_intensity": 0, "raman_active": false, "kinetic_energy": "N 100%", "motion": "stretches B–N symmetrically"}, {"frequency_cm-1": 1037, "symmetry": "Ag", "relative_intensity": null, "raman_active": true, "kinetic_energy": "N 100%", "motion": "stretches B–N symmetrically"}, {"frequency_cm-1": 1038, "symmetry": "Bg", "relative_intensity": null, "raman_active": true, "kinetic_energy": "N 100%", "motion": "stretches B–N symmetrically"}, {"frequency_cm-1": 1040, "symmetry": "Bu (⊥ b)", "relative_intensity": 0, "raman_active": false, "kinetic_energy": "N 100%", "motion": "stretches B–N symmetrically"}, {"frequency_cm-1": 1664, "symmetry": "Au (∥ b)", "relative_intensity": 53, "raman_active": false, "kinetic_energy": "B 72%, N 28%", "motion": "stretches B–N antisymmetrically"}, {"frequency_cm-1": 1668, "symmetry": "Bu (⊥ b)", "relative_intensity": 100, "raman_active": false, "kinetic_energy": "B 72%, N 28%", "motion": "stretches B–N antisymmetrically"}, {"frequency_cm-1": 1668, "symmetry": "Ag", "relative_intensity": null, "raman_active": true, "kinetic_energy": "B 72%, N 28%", "motion": "stretches B–N antisymmetrically"}, {"frequency_cm-1": 1681, "symmetry": "Bg", "relative_intensity": null, "raman_active": true, "kinetic_energy": "B 71%, N 29%", "motion": "stretches B–N antisymmetrically"}]}, "ground_state": {"method": "r²SCAN", "program": "our DFT code", "energy_above_hull_meV_per_atom": 0, "magnetic_order": "none"}, "notes_on_the_results": {"notes": ["The Born charges, as means over directions and each element's atoms, are 1.00 for Na, 0.65 for B and −1.82 for N. A line's dipole needn't follow from the mean Born charges, since their principal values run from −0.44 to 2.77 for B and from −2.94 to −1.23 for N.", "The remaining notes are on the crystal's structure and ground state.", "Only estimates put some other structures of this formula higher, so one may still be lower. They rest on stored DFT results in ABINIT's r²SCAN and our DFT code's r²SCAN+rVV10, shifted by a fit to the scale of our DFT code's r²SCAN. Only the shift depends on structures that a learned potential relaxed."]}, "run_times": {"this_property": ["Our DFT code, r²SCAN DFPT Γ-point phonons, permittivity and Born charges with their ground state (24 atoms, 48 k-points, further k-points of its own for the field's response): 78 s on 16 vCPUs (AMD EPYC)."]}}